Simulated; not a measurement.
{"formula": "SrNi2In", "space_group": "R-3m", "property": "Bader charges", "method": {"name": "r²SCAN, with Bader's analysis of the density", "program": "our DFT code", "known_error": "In our tests on over 100 crystals, our DFT code's and VASP's mean charges of an element differed by 0.01 e in the median, and by about 0.3 e at most, in perchlorates, where our DFT code's match a calculation with all the electrons."}, "notes": ["A Bader charge is not an oxidation state: in a salt it's usually smaller, and in an alloy it also counts how the atoms share the space.", "Our own script averages the atoms' charges, and gives any maximum of the density on a bond between two like atoms of a non-metal or metalloid to those atoms.", "Electrons between the atoms, as in an electride, count as an atom's unless the density has a maximum there."], "structure": {"cell": {"a": 4.382, "c": 15.689}, "sites": [["Sr", "3a", 0, 0, 0], ["Ni", "6c", 0, 0, 0.1845], ["In", "3b", 0, 0, 0.5]], "relaxed_in": "r²SCAN", "starting_structure": "a calculated one from the Alexandria database"}, "values": {"mean_charges_e": {"Sr": 1.35, "Ni": -0.6, "In": -0.14}, "mean_basin_volumes_Å3": {"Sr": 21.4, "Ni": 19.9, "In": 25.8}}, "ground_state": {"method": "r²SCAN", "program": "our DFT code", "energy_above_hull_meV_per_atom": 82, "magnetic_order": "none"}, "run_times": {"this_property": ["Our DFT code, r²SCAN single point with Bader charges (4 atoms, 2,560 k-points): 26 s on 4 vCPUs (AMD EPYC)."]}}